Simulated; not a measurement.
{"formula": "Sr2RhHfO6", "space_group": "C2/m", "property": "band gap", "method": {"name": "HSE06, without phonons or spin–orbit coupling", "program": "dft", "known_error": "In our one test on a magnet of a 4d or 5d metal HSE06's gap was about 2 eV wider than the measured one, and in 44 magnetic insulators of 3d metals it missed by 0.7 eV on average."}, "notes": ["The least direct gap is taken within one spin.", "An atomic sphere holds only a third to three quarters of a 4d or 5d ion's spin.", "Coordinates of k are in the reciprocal axes of the conventional cell.", "The remaining notes are on the crystal's structure and ground state.", "Without a U, r²SCAN can turn an insulating oxide or halide with moments into a metal.", "The magnetic orders were compared without spin–orbit coupling, which is strong on Rh, and can change which is lowest.", "r²SCAN can give a metal moments that are too large, or that the real one lacks, and can choose the wrong order."], "caution": "Some of these results are doubtful; see the notes after them.", "values": {"band_gap_eV": 0.54, "gap_type": "indirect", "valence_top_at": "zone-boundary point k = (1, 0, 0)", "conduction_bottom_at": "Γ", "least_direct_gap_eV": 1.49, "least_direct_gap_at": "zone-boundary point k = (0.5, 0.5, −0.5)", "sizes_of_the_largest_moments_within_atomic_spheres_μB": {"Rh": 0.59}}, "structure": {"cell": {"a": 9.782, "b": 5.649, "c": 5.696, "beta": 125.46}, "sites": [["Sr", "4i", 0.2511, 0, 0.7546], ["Rh", "2a", 0, 0, 0], ["Hf", "2d", 0, 0.5, 0.5], ["O", "4i", 0.2453, 0, 0.2998], ["O", "8j", 0.0287, 0.2461, 0.7829]], "relaxed_in": "r²SCAN", "starting_structure": "a calculated one, made by putting other elements into a structure from the Materials Project or the Crystallography Open Database and relaxing it with the learned potential PET-OMat"}, "ground_state": {"method": "r²SCAN", "program": "dft", "energy_above_hull_meV_per_atom": 0, "band_gap_eV": 0.0, "band_gap_with_spin_orbit_eV": 0.0, "magnetic_order": "ferromagnetic"}, "notes_on_the_results": {"notes": ["Both edges belong to the minority spin.", "HSE06 can hold up moments and open a false gap in a compound of a 4d or 5d metal that is really a metal, as many ruthenates and molybdates are.", "The structure was relaxed as a metal's, since r²SCAN leaves it no gap."]}, "run_times": {"this_property": ["HSE06 single point with band energies, 2 runs (10 atoms, 5×5×5 k-mesh, spin-polarised): 87 s (bands at 7 k-points) and 89 s (bands at 9 k-points) on 16 vCPUs (AMD EPYC).", "PBEsol+U single point, 6 runs (10 atoms, 3×3×3 k-mesh, spin-polarised): 4 to 11 s each on 4 vCPUs (AMD EPYC), summing to 38 s.", "PBEsol+U search for the lowest filling of the orbitals (10 atoms, 3×3×3 k-mesh, spin-polarised, light settings): 31 s on 4 vCPUs (AMD EPYC).", "HSE06 single point with band energies (10 atoms, 5×5×5 k-mesh, bands at 9 k-points, spin-polarised): 5.8 min on 16 vCPUs (AMD EPYC).", "Together these used 2.4 vCPU-hours."]}}